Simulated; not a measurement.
{"reaction": "[IrCl(H₂O)₅]²⁺ + Cl⁻ ⇌ [IrCl₂(H₂O)₄]⁺ + H₂O", "what": "Binding of Cl⁻, to give Ir(III) with 2 × chloride, at a net charge of +1", "ligand": {"name": "chloride", "as_a_neutral_molecule": "HCl", "SMILES_without_its_movable_protons,_and_with_its_donors_numbered": "[Cl-:1]"}, "about": "An equilibrium in water at 25 °C and infinite dilution, of the sort that decides what wet etches, cleans and polishes dissolve and keep in solution. A complex here has one central atom, and is given in its lowest form found, with whatever number of bound waters that has. Ions and ligands are crossed to fill series, so many of these species would really precipitate, polymerise or react further, or form too slowly to be seen, and none of that is considered.", "series": ["Binding of Cl⁻, to give M(III) with 2 × chloride, at a net charge of +1", "Binding of L, with a charge of −1, to give Ir(III) with 2 × L, at a net charge of +1", "Binding of Cl⁻, to give Ir(III) with n × chloride, at a net charge of +3 − n"], "method": {"solvent": "There are two models of the water, both inside a continuum. The fuller one gives each solute 12 explicit outer waters, beyond any that are bound to its centre. The other has no outer waters. The continuum has no hydrogen bonds, and hydrates small or highly charged ions too weakly, so without outer waters a reaction that neutralises charge is often too favourable by many powers of ten.", "structures": "The learned potential OrbMol-v2, with a cheap continuum and corrections from DFT, searched the number of bound waters, the donors, the protons' places, the shape and the conformation. The lowest forms were then relaxed in B3LYP-D4 by PySCF, in C-PCM water with SMD's radii, with def2-SVP on H to F, def2-TZVP on heavier atoms (less the main groups' f functions), and diffuse functions on N, chalcogens and halogens. They were ranked by their free energy in ωB97M-V, the main method, less 8 kJ/mol for each bound water, which is our estimate of its gain from outer waters. The lowest was given outer waters, as were any close second and any likely form with one or two more bound waters, which may last only among outer ones. The lowest of those was then taken, by that method and the potential's vibrations, or by DFT's own where those were in doubt. It's used in every method. The model with no outer waters uses the form from which that cluster was begun, which needn't be its own lowest. Except under its clusters, a species is described below as it is with no outer waters.", "outer_waters": "The learned potential searched about 250 arrangements of the outer waters on that form, and B3LYP-D4 relaxed the whole of the likeliest cluster in which the solute keeps its protons and ligands. Its vibrations are from one-sided differences of DFT's forces, less the potential's estimate of their anharmonic error. A solute X has the chemical potential of X(H₂O)₁₂, less that of (H₂O)₁₂ at a twelfth of the liquid's concentration. One minimum so stands for the liquid's many arrangements. Bound waters may come off as it relaxes, which leaves more than 12 outer ones, and those further ones are subtracted at water's own chemical potential. The solute's conformation isn't searched again among the waters, so it may keep an inner hydrogen bond that they would really open. A free ligand, or an ion with only water's ligands, usually has the mean of two or three independent searches. Any CCSD(T) value with outer waters is ωB97M-V's, plus what CCSD(T) changes in the reaction without them, in which each proton is for this counted as H₃O⁺ less H₂O. There is none if a species has another form among the waters.", "free_energies": "All methods share the terms for nuclear motion: a rigid rotor with B3LYP-D4's unscaled harmonic vibrations, from differences of its forces, with Grimme's free-rotor entropy for modes under about 100 cm⁻¹. Small imaginary wavenumbers, which waters' nearly free turns often give, count as real. The terms include the spin's multiplicity and the symmetry number, which for a complex and its clusters is that of its donors on the nearest ideal polyhedron, halved if it's chiral and its ligand isn't. A linear complex has the whole molecule's, if that is larger. Other forms, conformers and orbital degeneracy aren't counted. Solutes are at 1 mol/L, and water is the pure liquid.", "energies": "Final energies are single points by PySCF, in the def2-TZVPD basis with density fitting, in SMD's continuum of water at 25 °C, with SMD18's radii for Br and I and at least 2 Å for each metal. Elements past Kr have def2's scalar-relativistic core potentials, and there is no other relativity, no spin–orbit coupling and no counterpoise correction. The second continuum is C-PCM, with 1.2 times the van der Waals radii (1.32 Å for H, and at least 2.4 Å for metals) and no surface tensions. The values in a vacuum are on the same structures. There most ions with two or more negative charges don't bind their last electrons, which only the basis holds in. CCSD(T) is a composite estimate of its basis limit in a vacuum, with ωB97M-V's solvation energy added: Hartree–Fock in quadruple zeta, MP2's correlation extrapolated from triple and quadruple zeta (both by PySCF), and Psi4's DLPNO-CCSD(T) less its local MP2 in triple zeta, with its normal cut-offs, but for a tight one on pairs and looser ones on triples. The bases are jun-cc-pV(n+d)Z for H, B to F and Al to Cl, cc-pwCVnZ for the d block, and aug-cc-pwCVnZ less its highest diffuse shell for the heavier p block, with core potentials from Cu on. The d block's outer cores and the heavier p block's d shells are correlated, and other cores are frozen. On 14 small reactions of ours, the local approximation was 0.014 eV (0.6% of their mean size) from canonical CCSD(T) on average, and at most 0.04 eV (3%), and bound every complex a little too weakly.", "water": "With outer waters, a water molecule's chemical potential is the step from (H₂O)₁₂ to (H₂O)₁₃, by the means of about 16 searches of each. Without them, it's that of one molecule in the continuum, at 55.34 mol/L.", "properties": "Charges, spins and Wiberg's bond orders are of ωB97M-V's orbitals in SMD, in intrinsic atomic orbitals that are built on the free atoms' Hartree–Fock orbitals. The frontier levels are that calculation's too, where the lowest empty one is often a diffuse state, and the dipole is about the centre of mass.", "tests": "Of 464 species that were searched again with twice the starts, 13 came out over 14 kJ/mol lower with outer waters, which is 2.5 powers of ten in a constant, and 13 as much higher. The largest fall was 25 kJ/mol. Of 925 searches of outer waters on ions that had several, 1 ended over 25 kJ/mol above their middle one, or the lower of two. Such a stray is left out, but wouldn't be noticed in a complex with a ligand, which nearly always has only one. In 189 reactions with no outer waters, ωB97M-V/def2-QZVPPD was 2.9 kJ/mol from the main method on average (4.2% of their free energies' mean size). In 189 reactions with no outer waters, ωB97M-V by Psi4 was 0.9 kJ/mol from the main method on average (1.3% of their free energies' mean size).", "runs": "The runs below include those on rival forms, whose warnings needn't apply to the forms that are used."}, "doubts": ["Some of these results are doubtful; see the notes after them."], "results": [{"model": "with 12 outer waters", "equation": "[IrCl(H₂O)₅]²⁺ + Cl⁻ ⇌ [IrCl₂(H₂O)₄]⁺ + H₂O", "known_error": "Against 553 binding constants that were measured, or follow from measured constants, ωB97M-V's values with 12 outer waters were 2.5 powers of ten off on average (50% of their mean size), with a mean error of +1.8. The other methods' average misses were: PBE0-D3(BJ) 3.3, r²SCAN-D4 2.9, CCSD(T) 2.5 (on 131). Between like-charged cases that differ only in the ion or the ligand, the 2741 changes were off by 67% of their measured mean size, and 92% of the 1754 of a power of ten or more had the right sign. Within one oxidation state, the 2708 changes were off by 67% of their measured mean size, and 92% of the 1736 of a power of ten or more had the right sign. The check of ωB97M-V, whose marks were 2 powers of ten, 50% and 85%, was missed. For the 270 with a ligand that we class, like this one, as binding by one donor, the mean error was +0.3, with a standard deviation of 1.9. For the 137 with this case's charges, the mean error was +1.3, with a standard deviation of 2.0. For the 39 with this ligand, the mean error was −1.0, with a standard deviation of 2.0. Too few have this ion to give an error for those.", "scatter": "Independent searches of one solute's outer waters scatter by about 6 kJ/mol, which here is a standard deviation of about 1.5 in the value.", "log₁₀ K of binding": {"ωB97M-V": 0.3, "PBE0-D3(BJ)": 0.8, "r²SCAN-D4": 0.6, "CCSD(T)": 2.1}, "agreement": "The 4 methods agree in sign, and span 1.8. They share the structures and the model of the water, whose errors aren't in that spread."}, {"model": "with no outer waters", "equation": "[IrCl(H₂O)₅]²⁺ + Cl⁻ ⇌ [IrCl₂(H₂O)₄]⁺ + H₂O", "known_error": "Against 553 binding constants that were measured, or follow from measured constants, ωB97M-V's values with no outer waters were 9.3 powers of ten off on average (185% of their mean size), with a mean error of +9.3. The other methods' average misses were: PBE0-D3(BJ) 10.0, r²SCAN-D4 10.1, LC-ωPBE-D3(BJ) 10.4, CCSD(T) 9.1 (on 188). Between like-charged cases that differ only in the ion or the ligand, the 2741 changes were off by 121% of their measured mean size, and 93% of the 1754 of a power of ten or more had the right sign. Within one oxidation state, the 2708 changes were off by 120% of their measured mean size, and 93% of the 1736 of a power of ten or more had the right sign. The check of ωB97M-V, whose marks were 2 powers of ten, 50% and 85%, was missed. For the 270 with a ligand that we class, like this one, as binding by one donor, the mean error was +6.9, with a standard deviation of 5.1. For the 137 with this case's charges, the mean error was +7.7, with a standard deviation of 4.2. For the 39 with this ligand, the mean error was +8.3, with a standard deviation of 4.2. Too few have this ion to give an error for those.", "log₁₀ K of binding": {"ωB97M-V": 11.9, "PBE0-D3(BJ)": 13.0, "r²SCAN-D4": 13.1, "LC-ωPBE-D3(BJ)": 12.2, "CCSD(T)": 13.7}, "agreement": "The 5 methods agree in sign, and span 1.8, or 15% of ωB97M-V's value. They share the structures and the model of the water, whose errors aren't in that spread.", "in_another_continuum": {"ωB97M-V in C-PCM": 13.0}}], "free_energy's_parts_kJ_per_mol": {"ωB97M-V energy in a vacuum": -927.4, "ωB97M-V SMD solvation": 860.7, "B3LYP-D4 nuclear motion, with spin and symmetry": -1.0, "total with no outer waters": -67.7, "ωB97M-V change to the model with outer waters": 65.9, "total with 12 outer waters": -1.8}, "species": [{"species": "[IrCl(H₂O)₅]²⁺", "spin": "singlet", "spins_tried": ["singlet"], "coordination_number": 6, "shape": "octahedral", "opposite_each_other": ["Cl and H₂O", "H₂O and H₂O", "H₂O and H₂O"], "bonds_to_the_centre": [{"donor": "Cl", "B3LYP-D4_lengths_Å": [2.335], "ωB97M-V_bond_orders": [0.58]}, {"donor": "H₂O", "B3LYP-D4_lengths_Å": [2.063, 2.064, 2.064, 2.065, 2.108], "ωB97M-V_bond_orders": [0.39, 0.39, 0.39, 0.39, 0.3]}], "ωB97M-V_charges_e": {"Ir": 1.29, "Cl": -0.53, "H₂O, on average": 0.25}, "most_positive_proton": {"on": "O", "ωB97M-V_charge_e": 0.456, "B3LYP-D4_bond_length_Å": 0.976}, "ωB97M-V_levels_eV": {"highest filled": -9.918, "lowest empty": 0.252}, "ωB97M-V_dipole_D": 10.27, "ωB97M-V_SMD_solvation_energy_kJ_per_mol": -992.8, "CCSD_T1_diagnostic": 0.0149, "B3LYP-D4_zero_point_energy_kJ_per_mol": 343.9, "symmetry_number": 4, "searched": {"relaxations by the learned potential": 264, "constitutions ranked by DFT": 3, "forms that DFT began to relax": 5}, "its_clusters_with_outer_waters": [{"hydrogen_bonds_given_to_the_outer_waters": 10, "hydrogen_bonds_taken_from_them": 4, "ωB97M-V_charge_on_them_e": 0.77, "B3LYP-D4_bonds_to_the_centre_Å": {"Cl": [2.36], "H₂O": [2.062, 2.065, 2.071, 2.076, 2.1]}, "ωB97M-V_chemical_potential_less_that_with_no_outer_waters_kJ_per_mol": -72.0}]}, {"species": "Cl⁻", "spin": "singlet", "ωB97M-V_most_negative_donor's_charge_e": -1.0, "ωB97M-V_levels_eV": {"highest filled": -8.9, "lowest empty": 2.17}, "ωB97M-V_dipole_D": 0.0, "ωB97M-V_SMD_solvation_energy_kJ_per_mol": -269.7, "CCSD_T1_diagnostic": 0.0066, "B3LYP-D4_zero_point_energy_kJ_per_mol": 0.0, "symmetry_number": 1, "its_clusters_with_outer_waters": [{"hydrogen_bonds_given_to_the_outer_waters": 0, "hydrogen_bonds_taken_from_them": 4, "ωB97M-V_charge_on_them_e": -0.25, "ωB97M-V_chemical_potential_less_that_with_no_outer_waters_kJ_per_mol": -32.2}, {"hydrogen_bonds_given_to_the_outer_waters": 0, "hydrogen_bonds_taken_from_them": 4, "ωB97M-V_charge_on_them_e": -0.27, "ωB97M-V_chemical_potential_less_that_with_no_outer_waters_kJ_per_mol": -30.5}, {"hydrogen_bonds_given_to_the_outer_waters": 0, "hydrogen_bonds_taken_from_them": 4, "ωB97M-V_charge_on_them_e": -0.26, "ωB97M-V_chemical_potential_less_that_with_no_outer_waters_kJ_per_mol": -31.9}]}, {"species": "[IrCl₂(H₂O)₄]⁺", "spin": "singlet", "spins_tried": ["singlet"], "coordination_number": 6, "shape": "octahedral", "opposite_each_other": ["Cl and Cl", "H₂O and H₂O", "H₂O and H₂O"], "bonds_to_the_centre": [{"donor": "Cl", "B3LYP-D4_lengths_Å": [2.376, 2.377], "ωB97M-V_bond_orders": [0.48, 0.47]}, {"donor": "H₂O", "B3LYP-D4_lengths_Å": [2.069, 2.069, 2.072, 2.072], "ωB97M-V_bond_orders": [0.38, 0.38, 0.38, 0.38]}], "ωB97M-V_charges_e": {"Ir": 1.2, "Cl, on average": -0.58, "H₂O, on average": 0.24}, "most_positive_proton": {"on": "O", "ωB97M-V_charge_e": 0.452, "B3LYP-D4_bond_length_Å": 0.975}, "ωB97M-V_levels_eV": {"highest filled": -9.437, "lowest empty": 0.162}, "ωB97M-V_dipole_D": 4.62, "ωB97M-V_SMD_solvation_energy_kJ_per_mol": -371.0, "CCSD_T1_diagnostic": 0.0148, "B3LYP-D4_zero_point_energy_kJ_per_mol": 280.0, "symmetry_number": 8, "searched": {"relaxations by the learned potential": 264, "constitutions ranked by DFT": 9, "forms that DFT began to relax": 8}, "B3LYP-D4_harmonic_wavenumbers_cm⁻¹": "101 111 125 136 145 154 162 164 185 204 210 216 228 310 313 453 456 483 498 652 666 673 677 815 835 844 869 1590 1594 1606 1618 3678 3678 3682 3685 3746 3748 3748 3750", "B3LYP-D4_atoms_Å": "Ir 0.000 0.000 0.000; Cl 1.036 1.539 1.485; Cl -1.048 -1.540 -1.478; O 1.562 -1.333 0.270; O -1.511 1.376 -0.326; O -1.014 -0.882 1.574; O 1.078 0.826 -1.565; H -2.408 0.996 -0.289; H 1.500 -2.099 -0.333; H 0.519 1.279 -2.224; H -1.666 -1.539 1.267; H 1.593 -1.710 1.169; H -1.500 2.104 0.324; H 1.708 1.502 -1.250; H -1.513 -0.247 2.121", "its_clusters_with_outer_waters": [{"hydrogen_bonds_given_to_the_outer_waters": 8, "hydrogen_bonds_taken_from_them": 5, "ωB97M-V_charge_on_them_e": 0.56, "B3LYP-D4_bonds_to_the_centre_Å": {"Cl": [2.384, 2.394], "H₂O": [2.067, 2.074, 2.077, 2.077]}, "ωB97M-V_chemical_potential_less_that_with_no_outer_waters_kJ_per_mol": -46.7}], "the_first_cluster's_B3LYP-D4_atoms_Å": "Ir 0.000 0.000 0.000; Cl 1.180 1.813 1.004; Cl -1.190 -1.807 -1.025; O 1.662 -1.180 0.344; O -1.615 1.237 -0.421; O -0.839 -0.419 1.854; O 0.864 0.357 -1.851; H -2.513 0.768 -0.313; H 1.564 -2.138 0.080; H 0.299 0.970 -2.401; H -1.755 -0.827 1.817; H 2.023 -1.174 1.280; H -1.680 2.021 0.198; H 1.768 0.776 -1.771; H -0.949 0.386 2.444; O -3.961 0.187 -0.022; H -3.802 -0.510 0.650; H -4.369 0.942 0.467; O -0.962 1.891 -3.033; H -0.733 2.824 -3.162; H -1.405 1.850 -2.157; O -1.437 1.606 3.432; H -0.895 1.821 4.206; H -2.330 1.333 3.770; O -3.966 0.851 4.036; H -4.056 0.030 4.546; H -4.342 0.642 3.165; O -4.786 2.527 1.172; H -5.190 2.546 2.052; H -3.872 2.873 1.298; O 3.261 1.432 -1.375; H 2.957 1.793 -0.518; H 3.494 2.210 -1.906; O -3.198 -1.653 1.934; H -2.814 -2.562 1.855; H -3.567 -1.588 2.829; O -1.638 -3.868 1.512; H -0.941 -3.584 2.143; H -1.380 -3.441 0.673; O 2.637 -1.380 2.795; H 1.858 -1.861 3.163; H 2.674 -0.544 3.285; O -2.095 3.175 1.332; H -1.760 2.759 2.165; H -1.678 4.048 1.272; O 0.209 -2.580 3.264; H -0.145 -2.602 4.166; H -0.163 -1.764 2.858; O 1.390 -3.694 -0.513; H 1.202 -4.333 0.193; H 0.532 -3.558 -0.955"}], "notes_on_the_results": {"doubts": ["[IrCl(H₂O)₅]²⁺: It has an imaginary wavenumber of 127i cm⁻¹, which was counted as real, so it may not be a minimum."]}, "run_times": ["a search by a learned potential (OrbMol-v2, with a cheap continuum), with single points by B3LYP-D4 in C-PCM water in PySCF, 3 runs (3 to 18 atoms): 18 to 118 s each on 8 vCPUs (AMD EPYC).", "relaxation of the likeliest forms by B3LYP-D4 in C-PCM water, in PySCF, 4 runs (15 to 18 atoms): 92 to 497 s each on 8 vCPUs (AMD EPYC).", "a search by a learned potential (OrbMol-v2, with a cheap continuum), with single points and forces by B3LYP-D4 in C-PCM water in PySCF, 2 runs (17 to 18 atoms): 143 to 240 s each on 8 vCPUs (AMD EPYC).", "relaxation of the likeliest forms by B3LYP-D4 in C-PCM water, in PySCF (3 atoms): 17 s on 4 vCPUs (AMD EPYC).", "vibrations by B3LYP-D4 in C-PCM water, in PySCF (3 atoms): 5 s on 4 vCPUs (AMD EPYC).", "def2-TZVPD single points in PySCF, in four functionals in SMD water, and in ωB97M-V also in C-PCM and a vacuum, 9 runs (1 to 17 atoms): 9 to 458 s each on 4 vCPUs (AMD EPYC, Intel Xeon).", "vibrations by B3LYP-D4 in C-PCM water, in PySCF, 2 runs (15 to 17 atoms): 173 to 267 s each on 16 vCPUs (AMD EPYC).", "a search of outer waters by a learned potential (OrbMol-v2, with a cheap continuum), 5 runs (37 to 53 atoms): 419 to 1,037 s each on 32 vCPUs (AMD EPYC).", "relaxation with outer waters by B3LYP-D4 in C-PCM water, in PySCF, 5 runs (37 to 53 atoms): 310 to 1,189 s each on 16 vCPUs (AMD EPYC, Intel Xeon).", "vibrations with outer waters by B3LYP-D4 in C-PCM water, in PySCF, 7 runs (37 to 53 atoms): 642 to 2,095 s each on 32 vCPUs (AMD EPYC, Intel Xeon).", "def2-TZVPD single points in PySCF, in three functionals in SMD water, 2 runs (51 to 53 atoms): 1,359 to 1,446 s each on 16 vCPUs (AMD EPYC, Intel Xeon).", "single point by B3LYP-D4 in C-PCM water, in PySCF (1 atoms): 11 s on 4 vCPUs (AMD EPYC).", "def2-TZVPD single points in PySCF, in three functionals in SMD water, 3 runs (37 atoms): 535 to 639 s each on 8 vCPUs (AMD EPYC, Intel Xeon)."]}